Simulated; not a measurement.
{"formula": "Ca3Ni8Sn", "space_group": "R3m", "property": "relaxed structure and formation energy", "method": {"name": "r²SCAN", "program": "dft", "known_error": "On magnetic metals in our tests, it missed measured formation enthalpies by 0.08 eV per atom and volumes by 2% on average. Its competing phases and elements may have used any of our builds. Put on one zero, their energies agreed within 0.13 meV per atom in nine of ten, but about one magnetic run in fifty ended in another state."}, "notes": ["A learned potential took the relaxation's first steps, and DFT finished it. No distortion of lower symmetry was looked for, except any that an order of spins or orbitals brings, so the crystal may be unstable against one.", "The values with spin–orbit coupling rest on a further run, with no atom moved and the spins started along c. All the others leave it out.", "The hull is built from a list of measured and predicted phases of these elements, in the same method. Most of those were relaxed by a learned potential and then loosely by DFT, which in a few left the potential's cell as it was.", "In our tests the cohesive energies of 22 transition metals missed by 0.4 eV per atom on average, and a compound carries its elements' errors in proportion.", "The states at the Fermi level are averaged over about 0.1 eV.", "A label such as Ca1 counts that element's sites, in the structure's order.", "The formation energy is relative to fcc Ca, ferromagnetic fcc Ni and grey Sn.", "Our list of phases has no other structure of this formula, so none was compared.", "r²SCAN puts grey tin, the reference for Sn, about 0.1 eV per atom too far below white tin, the metal (against the real difference in Mehl et al., arXiv:2010.07168). So a metal's formation energy can be about 0.1 eV too high for each Sn atom, as our fit to measured intermetallics also finds, with a wide scatter. That changes its energy above the hull only where elemental Sn is a competing phase."], "caution": "Some of these results are doubtful; see the notes after them.", "values": {"formation_energy_eV_per_atom": -0.138, "energy_above_hull_meV_per_atom": 93, "cohesive_energy_eV_per_atom": 4.03, "band_gap_eV": 0.0, "states_at_fermi_level_per_eV_per_atom": 0.72, "unenhanced_sommerfeld_coefficient_mJ_per_K2_per_mol_of_atoms": 1.7, "density_g_per_cm3": 6.72, "volume_Å3_per_atom": 14.59, "magnetic_order": "ferromagnetic", "kind_of_order_is_decided_in_this_method": false, "net_moment_μB_per_formula_unit": 1.2, "formation_energy_with_spin_orbit_eV_per_atom": -0.138, "band_gap_with_spin_orbit_eV": 0.0, "dimensions_of_bonding": 3, "is_polar": true, "nearest_neighbours_Å": {"Ni–Ni": 2.45, "Ca–Ni": 2.86, "Ni–Sn": 2.88}, "neighbours": {"Ca1": "12 Ni (3 at 2.86, 6 at 2.90 and 3 at 2.92 Å), 3 Sn at 3.05 Å and 1 Ca at 3.08 Å", "Ca2": "12 Ni (3 at 2.92, 6 at 2.96 and 3 at 2.97 Å) and 4 Ca (3 at 3.05 and 1 at 3.08 Å)", "Ca3": "12 Ni (3 at 2.92, 6 at 2.94 and 3 at 3.00 Å), 1 Sn at 3.03 Å and 3 Ca at 3.05 Å", "Ni1": "6 Ni (3 at 2.45 and 3 at 2.47 Å), 3 Ca at 2.92 Å and 3 Sn at 2.92 Å [icosahedron]", "Ni2": "6 Ni (3 at 2.52 and 3 at 2.54 Å) and 6 Ca at 2.92 Å [icosahedron]", "Ni3": "6 Ni at 2.45 to 2.54 Å, 4 Ca (1 at 2.86, 2 at 2.94 and 1 at 2.97 Å) and 2 Sn at 2.88 Å [icosahedron]", "Ni4": "6 Ni at 2.45 to 2.53 Å, 1 Sn at 2.88 Å and 5 Ca (2 at 2.90, 2 at 2.96 and 1 at 3.00 Å) [icosahedron]", "Sn": "12 Ni (9 at 2.88 and 3 at 2.92 Å) and 4 Ca (1 at 3.03 and 3 at 3.05 Å)"}, "lowest_mixture_of_other_formulas": [{"formula": "Ca2Ni7", "space_group": "R-3m", "share_of_atoms": 0.375, "formation_energy_eV_per_atom": -0.105, "structure_is_from": "the Materials Project"}, {"formula": "Ni", "share_of_atoms": 0.375}, {"formula": "Ca2Sn", "space_group": "Pnma", "share_of_atoms": 0.25, "formation_energy_eV_per_atom": -0.766, "structure_is_from": "the Materials Project"}], "energy_above_that_mixture_meV_per_atom": 93}, "structure": {"cell": {"a": 4.979, "c": 24.462}, "sites": [["Ca", "3a", 0, 0, 0], ["Ca", "3a", 0, 0, 0.1258], ["Ca", "3a", 0, 0, 0.501], ["Ni", "3a", 0, 0, 0.3126], ["Ni", "3a", 0, 0, 0.8124], ["Ni", "9b", 0.165, 0.835, 0.8985], ["Ni", "9b", 0.1696, 0.8304, 0.3939], ["Sn", "3a", 0, 0, 0.6248]], "relaxed_in": "r²SCAN", "before_relaxation": {"source": "a calculated one from the Alexandria database", "space_group": "R3m", "cell": {"a": 5.039, "c": 24.665}, "sites": [["Ca", "3a", 0, 0, 0], ["Ca", "3a", 0, 0, 0.1257], ["Ca", "3a", 0, 0, 0.5011], ["Ni", "3a", 0, 0, 0.3128], ["Ni", "3a", 0, 0, 0.8126], ["Ni", "9b", 0.1652, 0.8348, 0.8984], ["Ni", "9b", 0.1693, 0.8307, 0.3942], ["Sn", "3a", 0, 0, 0.6252]]}}, "notes_on_the_results": {"notes": ["The relaxed crystal is itself among the listed phases, one from Alexandria.", "The magnetic order is undecided, since the lowest states are too close to rank with confidence. DFT often gives a metal weak moments that the real one lacks, so this one's may not be real.", "Its states at the Fermi level have no value with spin–orbit coupling, since the ground state and the further runs with it and without it don't all have the same net moment, which may or may not be the coupling's doing."]}, "run_times": {"relaxation_and_ground_state": ["The learned potential PET-OMat, first guess at the structure, which DFT may not use (12 atoms): 8 s on 4 vCPUs (Intel Xeon).", "r²SCAN single point, 9 runs (12 atoms): from 14 s (256 k-points, light settings) to 71 s (256 k-points, spin-polarised, light settings) on 4 vCPUs (AMD EPYC), summing to 5.5 min.", "r²SCAN single point, 2 runs (12 atoms, spin-polarised): 20 s (256 k-points, light settings) and 20 s (500 k-points) on 16 vCPUs (AMD EPYC).", "r²SCAN relaxation (12 atoms, 256 k-points, spin-polarised, 5 steps): 22 s on 16 vCPUs (AMD EPYC).", "r²SCAN single point with band energies (12 atoms, 500 k-points, bands at 150 k-points, spin-polarised): 46 s on 16 vCPUs (AMD EPYC).", "r²SCAN single point with density of states, 2 runs (12 atoms, 108 k-points, 864-point k-mesh for the density of states, spin-polarised): 20 to 24 s each on 16 vCPUs (AMD EPYC).", "r²SCAN+SOC single point with density of states (12 atoms, 108 k-points, 864-point k-mesh for the density of states): 82 s on 16 vCPUs (AMD EPYC).", "Together these used 85 vCPU-minutes."]}}